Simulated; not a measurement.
{"formula": "CaMg8Al4", "space_group": "I4/mmm", "property": "optical response and colour of a metal", "method": {"name": "r²SCAN", "program": "dft", "known_error": "In our tests on 21 metals, its reflectance near 633 nm missed the measured one by 4 percentage points in the median, but by 19 to 28 in copper, TiN and AuAl₂, and in an earlier test by 38 in VN."}, "notes": ["The spectrum is that of independent particles, without local fields or spin–orbit coupling. The free electrons' damping isn't calculated, but taken as 0.1 eV. The transitions between bands are smeared by 0.1 eV, and their lifetimes, which would smooth peaks and dips, are left out.", "A reflectance is a flat surface's at normal incidence, and the colour is that of its mirror reflection in daylight. They and ε are means over polarisations. The film is free-standing and has that mean ε, and the sunlight is AM1.5G. The sphere is far smaller than the wavelength, and a value for a range is a mean over photon energy.", "The lowest plasmon is taken as the first energy at which ε₁ rises through zero with an ε₂ under 2, or under 5 if that zero is sharp. The strongest peak of energy loss can lie far higher. Over 8 eV ε₁ often grazes zero, so the plasmon can be many eV wide, and another zero could have counted. Its energy hasn't been tested against measurement."], "structure": {"cell": {"a": 9.952, "c": 5.643}, "sites": [["Ca", "2a", 0, 0, 0], ["Mg", "8i", 0.3512, 0, 0], ["Mg", "8j", 0.2844, 0.5, 0], ["Al", "8f", 0.25, 0.25, 0.25]], "relaxed_in": "r²SCAN", "starting_structure": "a calculated one from the Alexandria database"}, "values": {"unscreened_plasma_energy_of_free_electrons_eV": 5.13, "least_unscreened_plasma_energy_over_polarisations_eV": 4.46, "polarisation_of_plasmon_and_onset": "along c", "lowest_plasmon_eV": 12.01, "interband_onset_eV": null, "reflectance_percent": {"450 nm": 80, "550 nm": 79, "633 nm": 79, "650 nm": 79}, "permittivity_at_633_nm": {"ε1": -26, "ε2": 22}, "interband_ε2": {"0.5 eV": 114, "0.75 eV": 87, "1 eV": 72, "1.25 eV": 50, "1.5 eV": 36, "2 eV": 20, "3 eV": 6.9, "5 eV": 1.8}, "plasmonic_quality_−ε1/ε2_at_633_nm": 1.2, "colour_CIELAB": {"L*": 91, "a*": 1, "b*": -1, "C*": 1}, "sunlight_absorbed_by_an_opaque_piece_percent": 20, "daylight_through_a_10_nm_film_percent": 18, "width_of_hyperbolic_range_eV": 0.0, "absorption_of_a_small_sphere_in_water_um2_per_um3": {"400 to 700 nm": 8.2, "700 to 1350 nm": 2.1}, "mean_interband_ε2_from_800_to_2500_nm": 68}, "ground_state": {"method": "r²SCAN", "program": "dft", "energy_above_hull_meV_per_atom": 22, "magnetic_order": "none"}, "notes_on_the_results": {"notes": ["The free electrons' plasma energy is 5.13 eV (4.5 across c and 6.3 along c). The plasmon is given for light polarised along c, where the crystal conducts best. With the transitions between bands, the lowest plasmon lies at 12.01 eV, where that polarisation's ε₁ rises through zero and ε₂, with the free electrons' part, is 0.06.", "For light polarised along c, the ε₂ of the transitions between bands is already over 1 at 0.3 eV, the lowest energy that is looked at, so no onset is given. A clear window, in which it stays under 1 just above the plasmon, is looked for only where the plasmon lies under 5 eV.", "At 633 nm, depending on the polarisation, it reflects 77% across c and 84% along c, a contrast of 7 points.", "The absorption of a small sphere of it in water has no strong, clear peak between 0.5 and 5 eV, but rises to 185 μm² per μm³ by 5 eV. The sphere's plasmon needs ε₁ near −3.5 and a small ε₂."]}, "run_times": {"this_property": ["r²SCAN single point with independent-particle optics (13 atoms, 256 k-points, 128-point k-mesh for the optics, 138 bands, k·p interpolation between the k-points): 94 s on 4 vCPUs (AMD EPYC)."]}}